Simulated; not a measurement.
{"formula": "Zr3Ni3Bi4", "space_group": "I-43d", "property": "elastic stiffness", "method": {"name": "r²SCAN, from the stresses under strains of about 1% with the atoms relaxed, at 0 K", "program": "dft", "known_error": "In our tests of r²SCAN on semiconductors and insulators without moments, the bulk modulus was typically 6% from the measured one (167 crystals), and the shear modulus 4%, mostly too high (57)."}, "notes": ["The constants are the independent ones, in Voigt's notation.", "The first three moduli are a polycrystal's, as Hill's means of Reuss's and Voigt's bounds, and they give the sound speeds and the Debye temperature. The hydrostatic bulk modulus is a single crystal's, in the limit of zero pressure. The minimum conductivity is Cahill's estimate of what vibrations alone would carry in the same solid fully disordered, at high temperature, and isn't the crystal's.", "An elastically stable crystal can still have unstable vibrations.", "The values leave out spin–orbit coupling.", "The remaining notes are on the crystal's structure and ground state.", "Without spin–orbit coupling, the gap in r²SCAN of a compound of Pb, Bi or Po can be far wider than the real one, as it is in PbTe and Bi₂Te₃.", "With spin–orbit coupling a gap in r²SCAN is usually too narrow, so it needn't be nearer the real one than the gap without."], "caution": "The crystal's structure or ground state is in some doubt; see the notes after the results.", "values": {"bulk_modulus_GPa": 114, "shear_modulus_GPa": 55.9, "young_modulus_GPa": 144, "poisson_ratio": 0.29, "elastically_stable": true, "elastic_constants_GPa": {"C11": 199, "C12": 71.0, "C44": 51.2}, "density_g_per_cm3": 10.6, "hydrostatic_bulk_modulus_GPa": 114, "bulk_modulus_bounds_GPa": [114, 114], "shear_modulus_bounds_GPa": [55.6, 56.3], "universal_anisotropy_index": 0.06, "bulk_over_shear_modulus": 2.03, "young_moduli_along_x_y_z_GPa": [161, 161, 161], "linear_compressibilities_along_x_y_z_per_TPa": [2.94, 2.94, 2.94], "longitudinal_sound_speed_km_per_s": 4.22, "transverse_sound_speed_km_per_s": 2.3, "mean_sound_speed_km_per_s": 2.56, "debye_temperature_K": 280, "minimum_lattice_thermal_conductivity_W_per_m_K": 0.66}, "structure": {"cell": {"a": 9.31}, "sites": [["Zr", "12a", 0.375, 0, 0.25], ["Ni", "12b", 0.875, 0, 0.25], ["Bi", "16c", 0.0837, 0.0837, 0.0837]], "relaxed_in": "r²SCAN", "starting_structure": "a calculated one from the Open Quantum Materials Database"}, "ground_state": {"method": "r²SCAN", "program": "dft", "energy_above_hull_meV_per_atom": 65, "magnetic_order": "none"}, "notes_on_the_results": {"notes": ["The remaining notes are on the crystal's structure and ground state.", "The ground state's band edges weren't searched for again with spin–orbit coupling, so its gap with that may be too wide."]}, "run_times": {"this_property": ["r²SCAN relaxation in a fixed cell for the elastic constants, 3 runs (20 atoms, 5×5×5 k-mesh): from 7 s (1 step) to 60 s (4 steps) on 16 vCPUs (AMD EPYC), summing to 2.1 min."]}}